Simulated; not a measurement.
{"material": "amorphous SiO₂/largely crystalline HfO₂ with an oxide layer of La", "family": "dipole layers between amorphous silica and largely crystalline hafnia", "design": {"dopant": "La", "codopant": null, "share": 50}, "added_cations_1e14_per_cm2": {"La": 7.26}, "method": "Learned potentials made this structure. NEP89 quenched the two films, and PET-MAD relaxed them, and then, with every mass set to 25 u, melted the middle of the stack at 5000 K, held it at 3200 K for 4.5 ps, cooled it to 1400 K in 9 ps and then to 100 K, and relaxed it. r²SCAN at 500 eV (PAW, Γ point, dipole correction) then relaxed it for up to 12 steps, towards 0.12 eV/Å. Atoms tagged 0 stayed where the potentials put them, and those tagged 2 moved as one body. The undoped stacks' and crystalline oxides' values were calculated beforehand in the DFT code, with the same PAW files. A threshold shift is the vacuum step of a blank, which is the same stack with a layer of HfO₂, less this stack's.", "check_against_measurements": "This method missed its check: for six elements, differences between mean shifts were 0.32 V off, where 0.25 was allowed and predicting no change gives 0.44. That supports a large change's direction, and not its size. The other quantities are unchecked.", "limits": "There is no silicon channel, gate metal or fixed charge, and the layer was put at the interface by hand. The potentials have no explicit long-range electrostatics. PET-MAD's energies favour large dipoles more than r²SCAN's do, so it probably exaggerates differences between layers. The slab's free faces can set its gap. The melt's height is fixed by an assumed volume for each oxide, which the added thickness mostly repeats.", "note": "This is one small glass. Its step scatters from glass to glass by 0.6 to 1.2 V, depending on the layer, so only the mean of many is a prediction. A state's shares are as the DFT code divides it among the atoms, and another division would give other shares.", "zero_of_the_shifts": "The blank only adds HfO₂ to HfO₂, which should shift nothing, yet its vacuum step lies 0.26 ± 0.05 V from that of the stack with no layer, for an unknown cause. So the zero of these shifts is unsure by about that much, and those from the blank were mostly more negative than the measured ones.", "threshold_shift_of_all_cells_V": {"mean": -0.573, "standard_error": 0.06, "cells": 127, "mean_from_the_stack_with_no_layer": -0.309}, "r2SCAN": {"vacuum_step_hafnia_less_silica_eV": -1.59, "slab_gap_eV": 3.792, "highest_filled_state_shares": {"O": 0.95, "Si": 0.03, "Hf": 0.0, "La": 0.02}, "lowest_empty_state_shares": {"O": 0.08, "Si": 0.01, "Hf": 0.01, "La": 0.91}, "threshold_shift_V": -0.796, "largest_force_left_eV_per_angstrom": 0.106, "dopants": {"La": {"effective_coordination_number": 5.29, "oxygen_bond_angstrom": 2.427, "share_of_its_oxygens_on_Si": 0.63, "share_of_its_oxygens_on_Hf": 0.51}}, "Si_O_Si_bridges": 39, "oxygens_on_one_Si": 18, "O_O_bonds": 0}, "structure_from_the_learned_potentials": {"cell_angstrom": [10.5, 10.5, 30.0], "elements": "O Si Si Si O O O Si O O O Si Si O Si O Si Si Si O Si O O Si O O O Si Si O O O O O Si O O Si O O Si O O O O Si O O Si O O O O Si O Si O O O Si Si O O Si O O O O O O O O Hf O O Hf O O O O Hf O O Hf Hf O Hf O O O Hf O Hf O O O O O Hf O Hf O O O Hf O O Hf O O Hf Hf O O Hf O O O O Hf Hf O O O O Hf O Hf O O Hf O O O Hf O O O Hf O Hf O O Hf La O O O La O La O O O O O O La La O La La La O", "tags": "11100011111001000110111001011001110001011000001100101011000001110010000121212211121221122211111221212111221211112122221122111122221211222222112111111111111111111111", "positions_angstrom": [[3.67, 3.835, 12.868], [4.358, 4.583, 11.621], [6.544, 7.176, 9.484], [1.159, 3.825, 6.274], [6.919, 7.622, 6.29], [6.469, 1.469, 6.511], [10.452, 4.312, 10.274], [9.547, 3.431, 11.255], [8.546, 1.473, 13.924], [8.443, 0.289, 11.338], [5.651, 4.984, 17.533], [8.874, 3.632, 6.599], [10.361, 4.846, 8.775], [4.766, 1.361, 13.506], [3.841, 4.795, 6.078], [1.033, 4.197, 7.861], [7.846, 0.888, 7.188], [7.656, 1.312, 10.291], [4.28, 7.607, 11.556], [4.77, 3.497, 5.679], [7.399, 5.518, 11.956], [2.388, 0.543, 11.187], [0.503, 8.002, 15.012], [8.081, 8.376, 7.173], [1.217, 0.791, 8.51], [8.612, 4.413, 12.157], [1.856, 8.238, 7.691], [4.602, 5.983, 16.773], [3.412, 9.995, 10.509], [8.982, 2.022, 6.893], [10.392, 9.069, 9.143], [5.951, 4.69, 12.182], [5.575, 7.86, 10.573], [7.631, 6.501, 13.206], [2.26, 1.358, 7.408], [3.602, 4.779, 7.677], [3.718, 9.927, 8.901], [8.344, 0.206, 13.003], [2.317, 4.683, 5.485], [8.591, 2.612, 10.208], [5.617, 0.668, 12.293], [7.567, 8.204, 8.733], [1.594, 2.268, 6.259], [10.159, 4.002, 5.648], [4.715, 6.122, 5.756], [6.066, 3.047, 6.562], [3.811, 6.065, 11.387], [6.36, 1.686, 11.224], [0.318, 7.854, 8.167], [0.245, 6.421, 8.94], [3.028, 8.479, 10.979], [8.157, 9.908, 6.632], [4.805, 10.276, 11.29], [4.162, 3.597, 8.619], [6.738, 10.261, 13.098], [4.489, 1.136, 15.198], [7.372, 3.883, 6.037], [3.384, 2.216, 8.22], [7.768, 0.681, 8.774], [3.17, 9.232, 7.525], [5.41, 7.195, 6.766], [4.174, 3.811, 10.216], [7.365, 6.071, 10.412], [10.368, 9.455, 14.722], [5.585, 6.609, 8.281], [2.811, 0.039, 6.631], [4.68, 7.94, 13.057], [9.612, 7.793, 7.046], [8.996, 4.578, 7.922], [4.389, 8.449, 6.834], [5.712, 3.369, 8.134], [8.191, 4.367, 15.939], [4.175, 10.476, 24.086], [9.158, 0.648, 18.368], [5.648, 10.477, 22.701], [2.951, 10.408, 20.262], [2.883, 8.733, 24.458], [8.168, 6.975, 22.507], [6.848, 10.239, 18.816], [6.998, 8.735, 20.914], [8.407, 8.863, 17.49], [8.171, 3.476, 22.508], [0.596, 2.151, 17.135], [4.176, 3.476, 24.089], [6.76, 5.229, 22.992], [4.277, 8.53, 20.227], [0.358, 1.603, 19.159], [5.643, 6.977, 22.699], [0.076, 1.726, 24.509], [0.076, 8.727, 24.511], [5.514, 8.707, 18.654], [7.014, 1.756, 20.702], [8.392, 3.328, 20.42], [4.164, 1.93, 20.038], [1.574, 5.246, 20.843], [2.922, 10.477, 22.5], [5.323, 8.725, 24.514], [9.098, 8.69, 19.463], [9.427, 3.476, 24.089], [6.909, 7.142, 18.705], [1.509, 5.231, 22.987], [10.195, 3.546, 19.513], [5.428, 6.22, 15.363], [1.748, 1.674, 20.78], [1.513, 1.728, 22.986], [0.392, 6.98, 22.696], [1.604, 10.477, 18.744], [6.763, 1.726, 22.994], [1.845, 8.794, 20.922], [6.584, 8.945, 16.72], [1.84, 3.619, 16.448], [8.075, 7.058, 20.382], [5.647, 3.477, 22.702], [2.165, 3.749, 18.602], [1.512, 8.729, 22.984], [0.396, 10.478, 22.695], [0.074, 5.228, 24.512], [5.321, 5.228, 24.515], [9.201, 5.902, 19.053], [3.108, 3.617, 20.395], [9.425, 6.977, 24.088], [8.174, 10.47, 22.508], [4.108, 5.297, 20.244], [1.792, 6.992, 18.772], [3.427, 4.985, 16.23], [8.242, 10.47, 20.307], [2.92, 3.479, 22.505], [9.43, 10.474, 24.088], [8.134, 5.229, 24.462], [8.136, 1.729, 24.463], [0.65, 5.322, 18.922], [2.88, 5.233, 24.458], [0.546, 5.131, 16.906], [7.375, 5.161, 20.856], [6.761, 8.727, 22.992], [2.916, 6.986, 22.503], [0.395, 3.479, 22.696], [2.884, 1.73, 24.457], [4.172, 6.978, 24.087], [5.324, 1.726, 24.515], [2.961, 6.992, 20.403], [9.531, 1.487, 20.728], [8.134, 8.726, 24.465], [7.662, 5.333, 17.643], [9.868, 5.806, 14.969], [0.956, 0.138, 14.582], [4.242, 7.422, 17.449], [8.591, 7.027, 16.585], [1.883, 2.008, 13.275], [4.05, 10.141, 15.48], [0.228, 0.314, 10.292], [0.011, 2.411, 12.007], [3.287, 2.269, 15.4], [5.766, 1.852, 15.917], [7.63, 3.439, 18.518], [9.295, 9.448, 13.418], [0.809, 3.634, 14.726], [9.048, 1.97, 16.16], [6.353, 8.139, 14.488], [4.131, 10.221, 18.35], [5.309, 4.014, 14.655], [5.76, 1.823, 18.507], [2.451, 9.221, 16.947], [9.373, 9.839, 16.0]]}, "structure_after_r2SCAN": {"cell_angstrom": [10.5, 10.5, 30.0], "elements": "O Si Si Si O O O Si O O O Si Si O Si O Si Si Si O Si O O Si O O O Si Si O O O O O Si O O Si O O Si O O O O Si O O Si O O O O Si O Si O O O Si Si O O Si O O O O O O O O Hf O O Hf O O O O Hf O O Hf Hf O Hf O O O Hf O Hf O O O O O Hf O Hf O O O Hf O O Hf O O Hf Hf O O Hf O O O O Hf Hf O O O O Hf O Hf O O Hf O O O Hf O O O Hf O Hf O O Hf La O O O La O La O O O O O O La La O La La La O", "tags": "11100011111001000110111001011001110001011000001100101011000001110010000121212211121221122211111221212111221211112122221122111122221211222222112111111111111111111111", "positions_angstrom": [[3.781, 3.775, 12.845], [4.395, 4.55, 11.59], [6.569, 7.145, 9.472], [1.159, 3.825, 6.274], [6.919, 7.622, 6.29], [6.469, 1.469, 6.511], [10.479, 4.322, 10.275], [9.552, 3.415, 11.212], [8.494, 1.543, 13.757], [8.466, 0.385, 11.209], [5.535, 4.698, 17.37], [8.874, 3.632, 6.599], [10.361, 4.846, 8.775], [4.798, 1.309, 13.359], [3.841, 4.795, 6.078], [1.033, 4.197, 7.861], [7.846, 0.888, 7.188], [7.641, 1.396, 10.22], [4.227, 7.501, 11.531], [4.77, 3.497, 5.679], [7.462, 5.529, 11.859], [2.488, 0.508, 11.192], [0.432, 7.931, 14.775], [8.081, 8.376, 7.173], [1.217, 0.791, 8.51], [8.666, 4.421, 12.156], [1.856, 8.238, 7.691], [4.565, 5.834, 16.656], [3.469, 9.935, 10.499], [8.982, 2.022, 6.893], [10.392, 9.069, 9.143], [6.002, 4.737, 12.083], [5.605, 7.708, 10.638], [7.708, 6.567, 13.058], [2.26, 1.358, 7.408], [3.602, 4.779, 7.677], [3.718, 9.927, 8.901], [8.407, 0.259, 12.848], [2.317, 4.683, 5.485], [8.501, 2.739, 10.16], [5.671, 0.604, 12.185], [7.567, 8.204, 8.733], [1.594, 2.268, 6.259], [10.159, 4.002, 5.648], [4.715, 6.122, 5.756], [6.066, 3.047, 6.562], [3.733, 5.976, 11.313], [6.319, 1.68, 11.134], [0.318, 7.854, 8.167], [0.245, 6.421, 8.94], [3.031, 8.42, 10.906], [8.157, 9.908, 6.632], [4.896, 10.129, 11.231], [4.162, 3.597, 8.619], [6.831, 10.219, 12.969], [4.539, 1.045, 15.02], [7.372, 3.883, 6.037], [3.384, 2.216, 8.22], [7.768, 0.681, 8.774], [3.17, 9.232, 7.525], [5.41, 7.195, 6.766], [4.195, 3.747, 10.211], [7.474, 6.034, 10.306], [10.402, 9.429, 14.504], [5.585, 6.609, 8.281], [2.811, 0.039, 6.631], [4.502, 7.798, 13.065], [9.612, 7.793, 7.046], [8.996, 4.578, 7.922], [4.389, 8.449, 6.834], [5.712, 3.369, 8.134], [7.953, 4.294, 15.534], [4.068, 10.356, 23.698], [9.196, 0.404, 18.027], [5.54, 10.358, 22.314], [2.884, 10.304, 19.899], [2.775, 8.614, 24.071], [8.06, 6.856, 22.119], [6.855, 10.18, 18.47], [6.817, 8.602, 20.479], [8.373, 8.821, 17.185], [8.063, 3.357, 22.12], [0.474, 2.135, 16.801], [4.068, 3.357, 23.701], [6.652, 5.11, 22.605], [4.148, 8.464, 19.972], [0.325, 1.489, 18.794], [5.535, 6.858, 22.311], [-0.031, 1.606, 24.122], [-0.032, 8.608, 24.124], [5.508, 8.623, 18.495], [6.958, 1.65, 20.342], [8.34, 3.226, 20.043], [4.056, 1.862, 19.76], [1.477, 5.157, 20.474], [2.815, 10.358, 22.113], [5.216, 8.606, 24.126], [9.02, 8.524, 19.163], [9.32, 3.357, 23.702], [6.784, 6.96, 18.387], [1.402, 5.111, 22.599], [10.164, 3.432, 19.21], [5.601, 6.118, 15.386], [1.645, 1.548, 20.418], [1.405, 1.609, 22.598], [0.284, 6.86, 22.308], [1.595, 10.402, 18.328], [6.655, 1.607, 22.606], [1.706, 8.692, 20.531], [6.523, 8.826, 16.508], [1.816, 3.566, 16.145], [7.967, 6.912, 20.016], [5.54, 3.358, 22.314], [2.097, 3.676, 18.253], [1.404, 8.61, 22.597], [0.289, 10.359, 22.308], [-0.034, 5.108, 24.124], [5.213, 5.108, 24.127], [9.076, 5.734, 18.718], [3.017, 3.562, 20.044], [9.318, 6.858, 23.701], [8.066, 10.351, 22.121], [4.013, 5.228, 19.898], [1.649, 6.886, 18.403], [3.378, 4.954, 15.98], [8.212, 10.354, 19.956], [2.813, 3.36, 22.117], [9.323, 10.355, 23.7], [8.026, 5.11, 24.075], [8.029, 1.61, 24.076], [0.539, 5.218, 18.56], [2.773, 5.113, 24.07], [0.408, 4.996, 16.567], [7.255, 5.014, 20.477], [6.653, 8.608, 22.604], [2.808, 6.867, 22.115], [0.287, 3.36, 22.309], [2.776, 1.61, 24.07], [4.065, 6.859, 23.699], [5.216, 1.607, 24.127], [2.84, 6.914, 20.005], [9.46, 1.381, 20.345], [8.026, 8.607, 24.077], [7.54, 5.257, 17.289], [9.823, 5.775, 14.63], [1.115, -0.015, 14.591], [4.201, 7.265, 17.346], [8.544, 6.946, 16.303], [1.997, 2.013, 13.118], [4.19, 10.015, 15.228], [0.296, 0.234, 10.333], [-0.001, 2.331, 11.89], [3.302, 2.105, 15.313], [5.843, 1.735, 15.726], [7.674, 3.276, 18.086], [9.552, 9.622, 13.074], [0.94, 3.66, 14.362], [8.853, 1.946, 16.012], [6.287, 8.105, 14.345], [4.156, 10.152, 18.113], [5.552, 3.938, 14.553], [5.662, 1.748, 18.251], [2.438, 9.156, 16.538], [9.203, 9.77, 15.593]]}, "run_times": ["melt and quench of 2 cells with the learned potential PET-MAD, 64 runs (164 atoms): 2,375 to 5,383 s each on 4 vCPUs (AMD EPYC, Intel Xeon).", "r²SCAN relaxation, 128 runs (164 atoms): 133 to 978 s each on 16 vCPUs (AMD EPYC, Intel Xeon).", "HSE06 single point, 4 runs (164 atoms): 462 to 799 s each on 16 vCPUs (AMD EPYC, Intel Xeon)."]}